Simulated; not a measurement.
{"formula": "Ti2MoZn", "space_group": "P4/mmm", "property": "relaxed structure and formation energy", "method": {"name": "r²SCAN", "program": "dft", "known_error": "On alloys and other crystals with few anions or none in our tests, it missed measured formation enthalpies by 0.05 eV per atom and volumes by 1.5% on average. Its competing phases and elements may have used one too. Put on one zero, their energies agreed within 0.13 meV per atom in nine of ten, but about one magnetic run in fifty ended in another state."}, "notes": ["A learned potential took the relaxation's first steps, and DFT finished it. No distortion of lower symmetry was looked for, except any that an order of spins or orbitals brings, so the crystal may be unstable against one.", "The hull is built from a list of measured and predicted phases of these elements, in the same method. Most of those were relaxed by a learned potential and then loosely by DFT, which in a few left the potential's cell as it was.", "In our tests the cohesive energies of 22 transition metals missed by 0.4 eV per atom on average, and a compound carries its elements' errors in proportion.", "The states at the Fermi level are averaged over about 0.1 eV.", "The formation energy is relative to ω-Ti (lower in r²SCAN than its usual form), bcc Mo and hcp Zn.", "Our list of phases has no other structure of this formula, so none was compared."], "values": {"formation_energy_eV_per_atom": -0.214, "energy_above_hull_meV_per_atom": 0, "cohesive_energy_eV_per_atom": 4.33, "band_gap_eV": 0.0, "states_at_fermi_level_per_eV_per_atom": 0.92, "unenhanced_sommerfeld_coefficient_mJ_per_K2_per_mol_of_atoms": 2.18, "density_g_per_cm3": 6.81, "volume_Å3_per_atom": 15.67, "magnetic_order": "none", "dimensions_of_bonding": 3, "is_polar": false, "nearest_neighbours_Å": {"Ti–Mo": 2.69, "Ti–Zn": 2.77}, "neighbours": {"Ti": "4 Mo at 2.69 Å, 4 Zn at 2.77 Å and 6 Ti (1 at 2.88, 1 at 3.17 and 4 at 3.22 Å)", "Mo": "8 Ti at 2.69 Å, 2 Zn at 3.02 Å and 4 Mo at 3.22 Å", "Zn": "8 Ti at 2.77 Å, 2 Mo at 3.02 Å and 4 Zn at 3.22 Å"}, "lowest_mixture_of_other_formulas": [{"formula": "Ti3MoZn2", "space_group": "Cmmm", "share_of_atoms": 0.75, "formation_energy_eV_per_atom": -0.228, "structure_is_by_analogy": true}, {"formula": "Ti3Mo2", "space_group": "R-3m", "share_of_atoms": 0.156, "formation_energy_eV_per_atom": -0.101, "structure_is_by_analogy": true}, {"formula": "TiMo2", "space_group": "I4/mmm", "share_of_atoms": 0.094, "formation_energy_eV_per_atom": -0.147, "structure_is_from": "OQMD"}], "energy_above_that_mixture_meV_per_atom": -14}, "structure": {"cell": {"a": 3.219, "c": 6.046}, "sites": [["Ti", "2g", 0, 0, 0.238], ["Mo", "1c", 0.5, 0.5, 0], ["Zn", "1d", 0.5, 0.5, 0.5]], "relaxed_in": "r²SCAN", "before_relaxation": {"source": "a calculated one from the Open Quantum Materials Database", "space_group": "P4/mmm", "cell": {"a": 3.227, "c": 6.058}, "sites": [["Ti", "2g", 0, 0, 0.2371], ["Mo", "1c", 0.5, 0.5, 0], ["Zn", "1d", 0.5, 0.5, 0.5]]}}, "notes_on_the_results": {"notes": ["The relaxed crystal is itself among the listed phases, one from OQMD.", "No lower state came from starting with parallel or opposed spins. The first, coarse run had moments, which died in the relaxation."]}, "run_times": {"relaxation_and_ground_state": ["The learned potential PET-MAD, first guess at the structure, which DFT may not use (4 atoms): 12 s on 4 vCPUs (Intel Xeon).", "r²SCAN single point, 17 runs: from 7 s (4 atoms, 150 k-points, spin-polarised) to 21 s (8 atoms, 243 k-points, spin-polarised, light settings) on 4 vCPUs (AMD EPYC), summing to 3.9 min.", "r²SCAN relaxation, 2 runs (4 atoms, 576 k-points, spin-polarised, 5 steps): 19 to 20 s each on 4 vCPUs (AMD EPYC).", "r²SCAN relaxation (4 atoms, 3,388 k-points, 5 steps): 12 s on 16 vCPUs (AMD EPYC).", "r²SCAN single point with band energies (4 atoms, 720 k-points, bands at 306 k-points): 14 s on 4 vCPUs (AMD EPYC).", "Together these used 23 vCPU-minutes."]}}